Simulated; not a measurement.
{"formula": "AgTeO3", "space_group": "P2_1/m", "property": "electronic permittivity and Born charges", "method": {"name": "HSE06 perturbation theory, with the ions held, on the structure from r²SCAN", "program": "dft", "known_error": "In our tests of HSE06 on 19 crystals without moments, the electronic permittivity was typically 2% from the measured one, and at worst 35% too low."}, "notes": ["Those differ slightly, which adds to the error of any difference between the runs, and can by itself fail a check.", "The indices and the reflectance, at normal incidence, hold well below the gap and above the vibrations, and the polarisability is by Clausius and Mossotti's relation. A single permittivity is a mean over directions, and the single index and the reflectance follow from the mean electronic permittivity. The principal indices are listed lowest first, and the birefringence is their spread.", "Tensors have x along a and y in the plane of a and b, and a Born tensor is that of the atom at its site's listed position, with a row for each direction of the field. An element's sites are numbered in the structure's order.", "The structure's stability wasn't tested in HSE06.", "The values leave out spin–orbit coupling.", "The remaining notes are on the crystal's structure and ground state.", "r²SCAN puts Cu's and Ag's filled d levels too high, so such a compound's gap is typically 0.8 to 1.5 eV too narrow, and can close."], "caution": "Some of these results are doubtful; see the notes after them.", "structure": {"cell": {"a": 5.484, "b": 7.414, "c": 6.94, "beta": 101.42}, "sites": [["Ag", "2a", 0, 0, 0], ["Ag", "2e", 0.4301, 0.25, 0.1775], ["Te", "2c", 0, 0, 0.5], ["Te", "2e", 0.5171, 0.25, 0.6816], ["O", "2e", 0.6614, 0.25, 0.9448], ["O", "2e", 0.9021, 0.25, 0.4367], ["O", "4f", 0.2271, 0.0108, 0.3253], ["O", "4f", 0.2626, 0.0639, 0.7224]], "relaxed_in": "r²SCAN", "starting_structure": "a calculated one from the Materials Project"}, "values": {"electronic_permittivity": 4.57, "refractive_index": 2.14, "principal_refractive_indices": [2.056, 2.174, 2.183], "birefringence": 0.127, "reflectance_below_the_gap": 0.132, "electronic_polarisability_Å3_per_formula_unit": 8.97, "electronic_permittivity_tensor": [[4.76, 0, 0.02], [0, 4.73, 0], [0.02, 0, 4.23]], "born_charges_e": [{"site": "Ag1", "mean": 1.38, "tensor": [[1.41, -0.38, -0.04], [-0.24, 0.96, -0.25], [0.14, -0.25, 1.78]]}, {"site": "Ag2", "mean": 1.4, "tensor": [[1.33, 0, -0.24], [0, 1.5, 0], [-0.37, 0, 1.39]]}, {"site": "Te1", "mean": 5.71, "tensor": [[6.05, 0.33, 0.59], [-0.41, 6.39, 1.06], [-0.14, 0.48, 4.69]]}, {"site": "Te2", "mean": 4.61, "tensor": [[5.47, 0, -0.35], [0, 5.67, 0], [0.39, 0, 2.7]]}, {"site": "O1", "mean": -1.75, "tensor": [[-1.55, 0, -0.26], [0, -1.32, 0], [-0.04, 0, -2.38]]}, {"site": "O2", "mean": -2.44, "tensor": [[-1.93, 0, -0.01], [0, -4.14, 0], [0.06, 0, -1.26]]}, {"site": "O3", "mean": -2.22, "tensor": [[-2.53, 0.73, 0.38], [0.51, -2.31, -0.15], [0.41, -0.19, -1.83]]}, {"site": "O4", "mean": -2.24, "tensor": [[-2.85, -1.11, -0.23], [-1.27, -2.22, -0.16], [-0.43, -0.29, -1.63]]}]}, "ground_state": {"method": "r²SCAN", "program": "dft", "energy_above_hull_meV_per_atom": 0, "magnetic_order": "none"}, "notes_on_the_results": {"notes": ["The field's k-mesh was a little too coarse. So HSE06's response is corrected by two thirds of the change that r²SCAN shows from that mesh to a converged one, since HSE06's electronic permittivity changed by about that share in our tests. Uncorrected, the mean electronic permittivity is 4.53."]}, "run_times": {"this_property": ["HSE06 single point (20 atoms, 20 k-points): 26 s on 16 vCPUs (AMD EPYC).", "HSE06 DFPT permittivity and Born charges with their ground state (20 atoms, 20 k-points): 16 min on 16 vCPUs (AMD EPYC).", "r²SCAN DFPT permittivity and Born charges with their ground state (20 atoms, 20 k-points): 65 s on 16 vCPUs (AMD EPYC).", "r²SCAN DFPT permittivity and Born charges with their ground state (20 atoms, 60 k-points, further k-points of its own for the field's response): 48 s on 16 vCPUs (AMD EPYC).", "Together these used 4.9 vCPU-hours."]}}